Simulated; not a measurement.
{"formula": "TaMoIrPt", "space_group": "Pmmm", "property": "electric field gradients and quadrupole couplings", "method": {"name": "r²SCAN", "program": "dft", "known_error": "These runs use's own PAW data, which differ from the ground state's."}, "notes": ["The gradients are for atoms at rest. Vzz is the tensor's principal value of largest size. A coupling is the size of eQVzz/h, for the isotope's tabulated quadrupole moment Q (Stone, IAEA, INDC(NDS)-0833, 2021).", "Spin–orbit coupling is left out, which can move the gradients at and beside Ta, Ir and Pt. In our tests it moved some heavy elements' by next to nothing, and Bi's in Bi₂Se₃ by over half.", "We haven't compared a gradient at Pt with measurement, so the known error doesn't cover it."], "caution": "Some of these results are doubtful; see the notes after them.", "structure": {"cell": {"a": 3.924, "b": 3.931, "c": 3.993}, "sites": [["Ta", "1a", 0, 0, 0], ["Mo", "1f", 0.5, 0.5, 0], ["Ir", "1d", 0.5, 0, 0.5], ["Pt", "1g", 0, 0.5, 0.5]], "relaxed_in": "r²SCAN", "starting_structure": "a calculated one from the Alexandria database"}, "values": {"sites": {"Ta": {"Vzz_1e21_V_per_m2": -3.81, "asymmetry": 0.63, "isotope": "181Ta", "quadrupole_coupling_size_MHz": 292, "highest_NQR_line_MHz": 60.0}, "Mo": {"Vzz_1e21_V_per_m2": 3.53, "asymmetry": 0.31, "isotope": "95Mo", "quadrupole_coupling_size_MHz": 1.88, "highest_NQR_line_MHz": 0.553}, "Ir": {"Vzz_1e21_V_per_m2": -8.54, "asymmetry": 0.19, "Vzz_axis": "along c", "isotope": "191Ir", "quadrupole_coupling_size_MHz": 168, "highest_NQR_line_MHz": 84.8}, "Pt": {"Vzz_1e21_V_per_m2": -5.46, "asymmetry": 0.38}}}, "ground_state": {"method": "r²SCAN", "program": "dft", "energy_above_hull_meV_per_atom": 25, "magnetic_order": "none"}, "notes_on_the_results": {"notes": ["By Löwdin's projections in the DFT code, Ir's d orbitals hold 7.90 electrons, and dxy + dx²−y² − (dxz + dyz)/2 − dz² is +0.01, with z along the axis of Vzz. These counts move charge from anions to cations, so they compare only between sites with like neighbours, and to about 0.03 electron. A positive imbalance makes Vzz more positive, but uneven p orbitals, which aren't counted, often outweigh it.", "The gradient at Pt is what is left of large parts that cancel.", "The gradient at Ir is less sure than the known error says.", "At Ta, Mo and Pt, a coarser mesh of k-points may change the gradient by up to a quarter, or by 0.04 × 10²¹ V/m² where it is small."]}, "run_times": {"this_property": ["r²SCAN single point with electric field gradients (4 atoms, 16,000 k-points): 3.0 min on 4 vCPUs (Intel Xeon).", "r²SCAN single point with electric field gradients on a coarser k-mesh as a check (4 atoms, 6,300 k-points): 62 s on 4 vCPUs (Intel Xeon).", "r²SCAN single point (4 atoms, 3,380 k-points): 37 s on 4 vCPUs (AMD EPYC).", "Together these used 19 vCPU-minutes."]}}